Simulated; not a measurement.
{"formula": "Ti2Rh", "space_group": "I4/mmm", "property": "vacancy", "of": {"defect": "Ti vacancy", "ends_as": "Rh on Ti's site beside a vacancy of Rh", "charge": 0}, "method": {"name": "r²SCAN supercell, relaxed in a fixed cell", "program": "dft", "known_error": "In 25 pure metals the vacancy's energy was 0.3 eV from the measured one on average and up to 1.1 eV off; no alloy or metallic compound was checked, and of magnetic compounds only two oxides, whose O vacancies were 0.3 and 0.9 eV too high."}, "notes": ["It is in a supercell of 51 atoms that repeats every 9.8 Å.", "In the compound the chemical potential of Ti is at most its element's, and wherever it is lower, the vacancy costs less by as much."], "values": {"formation_energy_with_its_atom_put_in_its_element_eV": 2.86, "the_same_with_no_atom_moved_eV": 3.67, "element_as": "ω-Ti (space group P6/mmm, lower in r²SCAN than its usual form)", "change_of_net_moment_muB": 0.0}, "structure": {"cell": {"a": 3.049, "c": 9.808}, "sites": [["Ti", "4e", 0, 0, 0.3384], ["Rh", "2a", 0, 0, 0]], "relaxed_in": "r²SCAN", "starting_structure": "a calculated one from the Materials Project"}, "ground_state": {"method": "r²SCAN", "program": "dft", "energy_above_hull_meV_per_atom": 0, "magnetic_order": "none"}, "notes_on_the_results": {"notes": ["Relaxing moves the nearest atoms: 4 Rh by between 2.31 Å inwards and 0.06 Å outwards; 9 Ti by between 0.20 Å inwards and 0.07 Å outwards. One Rh atom moves into the empty site and leaves its own, so the defect is an antisite beside a vacancy of Rh. The distances that shorten by 0.4 Å or more, to under 3.6 Å, are 1 Rh–Ti from 5.44 to 2.58 Å, 2 Rh–Ti from 4.51 to 2.59 Å, 1 Rh–Ti from 3.32 to 2.63 Å, 1 Rh–Rh from 4.31 to 2.88 Å, 2 Rh–Ti from 5.08 to 3.08 Å and 1 Rh–Rh from 5.36 to 2.98 Å.", "A learned potential (PET-OMat) gave DFT its first guess. It also pushed the atoms around this vacancy to look for other minima, and the lowest that it reached in that way led DFT to the form that counts. Such a search can miss a still lower one. Also relaxed: the same site from its first guess, 0.41 eV higher (its largest move is Ti's 0.10 Å)."]}, "run_times": {"this_property": ["The learned potential PET-OMat, relaxations of a supercell with a vacancy (50 atoms, 1 defect position): 21 s on 16 vCPUs (AMD EPYC).", "r²SCAN relaxation in a fixed cell, 4 runs (3×3×3 k-mesh): from 1.9 min (50 atoms, 4 steps) to 12 min (50 atoms, 7 steps) on 16 vCPUs (AMD EPYC), summing to 30 min.", "r²SCAN single point, 7 runs: from 13 s (3 atoms, 3,264 k-points) to 12 min (50 atoms, 192 k-points) on 16 vCPUs, summing to 31 min.", "r²SCAN single point (3 atoms, 459 k-points): 7 s on 4 vCPUs (AMD EPYC).", "Together these used 16 vCPU-hours.", "Its runs, timed or not, include those on the perfect crystal, but not any shared ones behind its element's energy."]}}